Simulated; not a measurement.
{"fragment": "Al(CH3CH(CH2)CH3)Br2", "formula": "AlC4H9Br2", "abbreviations": {"CH3CH(CH2)CH3": "isobutyl, C4H9"}, "face": "Al₃Sc(111)", "about": "Part of a network of reactions for the thermal atomic layer deposition of Al3Sc on itself. The slab was cut from the crystal at rev-vdW-DF2's lattice (a = 4.094 Å), and is 7.3 Å thick, with its lowest 50% of atoms held and Al and Sc outermost. In rev-vdW-DF2 it had the lowest surface energy of 9 endings of 5 low-index faces that aren't polar, each in its smallest cell, at chemical potentials midway between those of the film's equilibria with its two neighbouring solids. In rev-vdW-DF2's tests of this slab with Cl, CO and an adatom, a finer k-mesh than the energies' moved an energy of adsorption by up to 0.03 eV (2.3%), a wider cell (where the site was the same) by 0.04 eV (2.8%), and more held layers by 0.11 eV (7.6%), where the percentages are of those energies' mean size.", "method": "Plane-wave PAW DFT. rev-vdW-DF2 made the structures and vibrations, from starts that learned potentials proposed, and r²SCAN+rVV10, optB88-vdW and RPBE are single points on those structures. optB88-vdW is close kin to rev-vdW-DF2, so their agreement shows little, and RPBE has no dispersion, so it binds large fragments too weakly. A star marks what is adsorbed. Each fragment is alone in its cell on a clean face, where a film that grows is crowded and rough. Energies are electronic, with no zero-point energy unless they say so. The slab is Al48Sc16, with its lowest 32 atoms held, in a cell of 1.16 nm² by 27.5 Å, with a dipole correction. Its k-mesh is 2×2 shifted for structures and 3×3 shifted for energies, which are extrapolated from a Gaussian smearing of 0.2 eV. Each energy had a search for lower electronic states. rev-vdW-DF2's also tested for a magnet, and the other methods have spin only where it found one. Free molecules and solids were relaxed in rev-vdW-DF2 too, in cells and meshes of their own, and each method has one cutoff for them and the slab. Atoms count as bonded within 1.22 times the sum of their covalent radii plus 0.1 Å, and hollows of different stacking aren't told apart. Wavenumbers are with the slab held still, so by the reduced mass the stretch of a bond to one of its atoms is too low, by up to about half where that atom is much the lighter.", "search": "The learned potential PET-MAD relaxed 112 starts, which were made by docking it at random sites. It then tried 96 changes to the lowest. Another learned potential relaxed 144 more starts. DFT relaxed 5 of the proposed structures.", "known_errors": ["Against 9 binding energies of H, O and small molecules on Ru, Rh and Ir, derived from measurements, the mean absolute error was 0.33 eV (29% of the mean size) in rev-vdW-DF2, 0.49 (43%) in r²SCAN+rVV10, 0.33 (29%) in optB88-vdW and 0.29 (25%) in RPBE. In rev-vdW-DF2, all of them were too strong. RPBE's error is mostly that of NH₃ and two alkanes, which it binds too weakly or not at all. In rev-vdW-DF2, 7 differences between them of over 0.2 eV (0.61 on average) were 25% off, and 100% had the right sign. So rev-vdW-DF2 missed our pass mark (0.2 eV and 25%, with differences under 50% off and 85% right in sign). Trends between faces are barely tested. No measured case had a halogen, a precursor or a large ligand, or was on Mo or a compound.", "In all 26 whole reactions that were checked against tabulated enthalpies (of metal halides, carbonyls and RuO₄), all four methods put the way from the gaseous precursor to the film too far uphill, by a mean 1.6 to 1.9 eV a molecule (47% to 57% of the mean size). Their spread doesn't show this error, and how it's shared among the steps is unknown.", "A random 75 early fragments were searched again, about three times as hard and from another seed. In rev-vdW-DF2 that found a state over 0.1 eV lower (3% of a mean formation energy) in 6 of them, by at most 0.8 eV. The larger ones among them had had about 50 to 65 starts on PET-MAD, where later ones have 112."], "first_starts_that_became_something_else_on_PET-MAD": {"Al(CH3CH(CH2)CH3)* + 2 Br*": 3, "Al(CH3CH(CH2)CH3)Br* + Br*": 2}, "adsorption_energy_eV": {"reaction": "Al(CH3CH(CH2)CH3)Br2(g) → Al(CH3CH(CH2)CH3)Br2*", "rev-vdW-DF2": -2.12, "r²SCAN+rVV10": -2.15, "optB88-vdW": -2.19, "RPBE": -0.75, "range": "1.44 eV, 80% of their mean size (0.07 eV without RPBE)", "signs": "agree"}, "formation_energy_eV": {"reaction": "Al(solid) + 2 HBr(g) + 4 CH4(g) → Al(CH3CH(CH2)CH3)Br2* + 4.5 H2(g)", "rev-vdW-DF2": -1.72, "r²SCAN+rVV10": -1.52, "optB88-vdW": -2.04, "RPBE": 0.29, "range": "2.33 eV, 167% of their mean size (0.52 eV without RPBE)", "signs": "differ, but only by RPBE's"}, "desorption": {"about": "Whole, by detailed balance with an ideal gas, assuming that every collision sticks with no barrier, on 15 sites a nm². It may react sooner. The adsorbate's atoms vibrate harmonically on a rigid slab, with imaginary modes and those under 50 cm⁻¹ raised to that, which understates the entropy of what is loosely bound.", "°C": [200, 300, 400], "rev-vdW-DF2_zero_point_change_on_adsorbing_eV": -0.02, "free_energy_of_adsorption_at_10_Pa_eV": {"rev-vdW-DF2": [-0.75, -0.47, -0.19], "r²SCAN+rVV10": [-0.78, -0.5, -0.22], "optB88-vdW": [-0.82, -0.54, -0.26], "RPBE": [0.62, 0.9, 1.18]}, "log10_rate_constant_per_s": {"rev-vdW-DF2": [-4.2, -0.4, 2.2], "r²SCAN+rVV10": [-4.6, -0.7, 2.0], "optB88-vdW": [-5.0, -1.1, 1.7], "RPBE": [10.3, 11.6, 12.4], "range": [15.3, 12.7, 10.7], "range_without_RPBE": [0.8, 0.7, 0.5]}}, "in_rev-vdW-DF2": {"bonded": "Al to 2 Al and 1 Sc; Br to 1 Al and 1 Sc; Br to 1 Sc", "bonds_to_the_slab_Å": {"Al1–Al(s)": [2.62, 3.06], "Al1–Sc(s)": [3.21], "Br2–Sc(s)": [2.93], "Br2–Al(s)": [3.0], "Br3–Sc(s)": [2.81]}, "own_bonds_Å": {"Al1–Br2": 2.57, "Al1–Br3": 2.43, "Al1–C4": 1.99, "C4–C7": 1.54, "C7–C9": 1.53, "C7–C13": 1.53}, "bader_charge_e": -0.86, "bader_charges_e": {"Al1": 1.4, "Br2": -0.76, "Br3": -0.78, "C4": -0.65, "C7": 0.09, "C9": 0.02, "C13": 0.02}, "work_function_eV": {"clean": 4.43, "with_it": 4.42}, "d_band_centre_of_the_bonded_atoms_when_clean_eV": 1.95, "largest_move_of_a_slab_atom_Å": 0.23, "wavenumbers_cm-1": "33 36 41 58 60 73 75 81 98 111 144 177 229 243 267 292 339 377 427 609 638 804 882 932 938 993 1047 1128 1152 1166 1239 1264 1347 1364 1383 1427 1432 1444 1449 2657 2897 2923 2927 2948 2988 2992 2995 3003", "poses_and_their_eV_above_it_on_the_structures_mesh": [["Al to 2 Al and 1 Sc; Br to 1 Al and 1 Sc; Br to 1 Sc", 0.0], ["Al to 2 Al and 1 Sc; Br to 1 Al and 1 Sc; Br to 1 Sc", 0.02], ["Al to 2 Al and 1 Sc; Br to 1 Sc (×2)", 0.06], ["Al to 2 Al and 1 Sc; Br to 1 Sc; Br to 1 Al and 1 Sc", 0.06]], "structure_Å": "Al1 0.00 0.00 2.21; Br2 -2.33 -1.06 2.41; Br3 1.64 -1.69 2.82; C4 0.10 1.47 3.55; H5 1.19 1.68 3.58; H6 -0.17 1.08 4.55; C7 -0.68 2.76 3.27; H8 -0.64 2.95 2.16; C9 -2.15 2.65 3.67; H10 -2.65 1.82 3.15; H11 -2.70 3.58 3.43; H12 -2.23 2.47 4.75; C13 -0.02 3.98 3.93; H14 0.00 3.85 5.02; H15 1.02 4.10 3.58; H16 -0.57 4.90 3.70; Sc(s) 1.85 -1.47 0.03; Al(s) -0.97 -1.57 -0.22; Al(s) 0.42 1.07 -0.14; Sc(s) -3.86 -1.45 -0.06"}, "run_times": ["a search for a fragment's poses with the learned potential PET-MAD (80 atoms): 696 s on 16 vCPUs (AMD EPYC).", "relaxations with a learned potential, and not DFT (80 atoms): 33 s on one shared H100.", "rev-vdW-DF2 relaxation of a slab, 6 runs (64 to 80 atoms): 17 to 515 s each on 16 vCPUs (AMD EPYC, Intel Xeon).", "rev-vdW-DF2 single point on a slab, with a search for lower electronic states, 3 runs (64 to 80 atoms): 16 to 196 s each on 16 vCPUs (AMD EPYC).", "r²SCAN+rVV10 single point on a slab, with a search for lower electronic states, 2 runs (64 to 80 atoms): 76 to 87 s each on 16 vCPUs (AMD EPYC).", "optB88-vdW single point on a slab, with a search for lower electronic states, 2 runs (64 to 80 atoms): 23 to 46 s each on 16 vCPUs (AMD EPYC, Intel Xeon).", "RPBE single point on a slab, with a search for lower electronic states, 2 runs (64 to 80 atoms): 19 to 32 s each on 16 vCPUs (AMD EPYC, Intel Xeon).", "rev-vdW-DF2 force constants of an adsorbate by finite differences in the DFT code, 3 runs (80 atoms): 263 to 915 s each on 16 vCPUs (AMD EPYC, Intel Xeon)."]}